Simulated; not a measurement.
{"formula": "K2CaCr2O8·2H2O", "space_group": "P-1", "property": "electric field gradients and quadrupole couplings", "method": {"name": "r²SCAN", "program": "dft", "known_error": "In our tests on 74 crystals, 83 quadrupole couplings of various elements lay typically 10% from the measured ones, and within 25% four times in five, though small ones can be far off."}, "notes": ["The gradients are for atoms at rest. Vzz is the tensor's principal value of largest size. A coupling is the size of eQVzz/h, for the isotope's tabulated quadrupole moment Q (Stone, IAEA, INDC(NDS)-0833, 2021). A site's number counts its element's sites in the structure's order.", "Our tests had no ²H. Where water or a CH₃, NH₃ or NH₄ group turns, a measured coupling is an average, and can be far smaller.", "The remaining notes are on the crystal's structure and ground state.", "In a chromate or an alkali metal's vanadate, the gap in r²SCAN can be too wide, as four were by 15 to 23% in our tests."], "caution": "Some of these results are doubtful; see the notes after them.", "values": {"sites": {"K": {"Vzz_1e21_V_per_m2": 1.08, "asymmetry": 0.72, "Vzz_axis": "towards a neighbouring O", "isotope": "39K", "quadrupole_coupling_size_MHz": 1.58, "highest_NQR_line_MHz": 0.856}, "Ca": {"Vzz_1e21_V_per_m2": -1.35, "asymmetry": 0.49, "isotope": "43Ca", "quadrupole_coupling_size_MHz": 1.34, "highest_NQR_line_MHz": 0.279}, "Cr": {"Vzz_1e21_V_per_m2": -1.3, "asymmetry": 0.69, "isotope": "53Cr", "quadrupole_coupling_size_MHz": 4.72, "highest_NQR_line_MHz": 2.54}, "O1": {"Vzz_1e21_V_per_m2": -13.0, "asymmetry": 0.85, "isotope": "17O", "quadrupole_coupling_size_MHz": 8.07, "highest_NQR_line_MHz": 2.19}, "O2": {"Vzz_1e21_V_per_m2": 3.73, "asymmetry": 0.51, "isotope": "17O", "quadrupole_coupling_size_MHz": 2.31, "highest_NQR_line_MHz": 0.661}, "O3": {"Vzz_1e21_V_per_m2": 4.23, "asymmetry": 0.26, "isotope": "17O", "quadrupole_coupling_size_MHz": 2.62, "highest_NQR_line_MHz": 0.776}, "O4": {"Vzz_1e21_V_per_m2": 2.5, "asymmetry": 0.09, "isotope": "17O", "quadrupole_coupling_size_MHz": 1.55, "highest_NQR_line_MHz": 0.464}, "O5": {"Vzz_1e21_V_per_m2": 3.85, "asymmetry": 0.44, "isotope": "17O", "quadrupole_coupling_size_MHz": 2.38, "highest_NQR_line_MHz": 0.69}, "H1": {"Vzz_1e21_V_per_m2": 3.22, "asymmetry": 0.14, "isotope": "2H", "quadrupole_coupling_size_MHz": 0.222, "highest_NQR_line_MHz": 0.175}, "H2": {"Vzz_1e21_V_per_m2": 3.34, "asymmetry": 0.14, "isotope": "2H", "quadrupole_coupling_size_MHz": 0.231, "highest_NQR_line_MHz": 0.182}}}, "structure": {"cell": {"a": 5.95, "b": 6.484, "c": 7.652, "alpha": 109.68, "beta": 95.81, "gamma": 109.93}, "sites": [["K", "2i", 0.358, 0.707, 0.2406], ["Ca", "1a", 0, 0, 0], ["Cr", "2i", 0.3239, 0.6492, 0.7561], ["O", "2i", 0.0666, 0.9669, 0.2918], ["O", "2i", 0.1115, 0.6752, 0.8758], ["O", "2i", 0.2427, 0.3657, 0.6166], ["O", "2i", 0.358, 0.8091, 0.6312], ["O", "2i", 0.4134, 0.2646, 0.0888], ["H", "2i", 0.0537, 0.1516, 0.6739], ["H", "2i", 0.1336, 0.1193, 0.4043]], "relaxed_in": "r²SCAN", "starting_structure": "a calculated one from the Open Quantum Materials Database"}, "ground_state": {"method": "r²SCAN", "program": "dft", "energy_above_hull_meV_per_atom": 0, "magnetic_order": "none"}, "notes_on_the_results": {"notes": ["Where the asymmetry is near 1, Vzz's sign and axis say little."]}, "run_times": {"this_property": ["r²SCAN single point with electric field gradients (19 atoms, 160 k-points): 8 s on 16 vCPUs (AMD EPYC)."]}}